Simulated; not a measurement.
{"defect": "a vacancy of O", "passivant": "2 N in place of 2 O beside it", "place": "0.2 Å into the amorphous Al₂O₃ from interface 1, the upper (001) face of Si under Al₂O₃", "stack": "Al₂O₃ on Si(001)", "series": ["the passivants of one O vacancy (at O107, a vacancy of O) in a stack of Al₂O₃ on Si(001), by the passivant"], "model": "The clean cell has 255 atoms and is 10.9 × 10.9 Å in the plane. It repeats 17 Å of Si and 15 Å of amorphous Al₂O₃, with no vacuum. The cell is a periodic stack of 17 Å of Si(001), at its own r²SCAN lattice in the plane, and 15 Å of amorphous Al₂O₃, of about 3.2 g/cm³. The channel's two faces have 24 Si–O and 4 Si–H bonds, and 2 Si–Si between their own atoms. The film has just enough oxygen to close every shell. The learned potentials NEP89 and PET-MAD melted the film and cooled it over about 110 ps, with restraints that kept the faces' chosen bonds, the layers and a small dipole, and kept it from crystallising. It was chosen from several such quenches for a clean gap and a weak field in the channel, in r²SCAN. r²SCAN made and undid 12 defects in it, to let it settle, and relaxed its atoms and its period. A real interface has many local structures, and this is only one model. The disorder of so small a cell leaves a built-in field of about 0.7 V/nm in the film, in HSE06, which shifts its levels with depth.", "method": "Plane-wave PAW DFT in our DFT code, with waves that fade out about a cutoff of 510 eV and end at 561, the one k-point (¼, ¼, ¼) and 0.01 eV of Gaussian smearing. The meta-GGA r²SCAN and the screened hybrid HSE06 each relaxed all the atoms, at a fixed lattice. The learned potential PET-MAD, which knows no charge, relaxed 52 starts of the bare defect and 74 with the passivant, and proposed their forms. Rough neutral single points, and then the relaxed states' orbitals, suggested which charges could be stable with the Fermi level between about -1.6 and 2.7 eV on HSE06's scale below. No charge past ±4 was tried, nor past ±2 in a cell that differs from the clean one only by an O atom or an added H. r²SCAN relaxed the likeliest forms, and any that were built by rule, with the charge +2, +1, 0, −1 or −2 when bare and +4, +3, +2, +1, 0, −1 or −2 with the passivant. In each charge that the bare defect or the passivated one held, it also relaxed any new form among the lowest two that another learned potential found from those forms and 32 or more distortions. For the bare and the passivated defect that search had two rounds, whose starts and forms are counted together, repeats included. The second had more and other distortions, and handed up to twice as many forms to r²SCAN. A state of the passivated defect had counted only by a dangling bond that the defect had made further out, so its charge and those beside it then had two more rounds of the search from distortions. HSE06 relaxed the lowest of them, and further starts. Each charge's lowest state was then solved again with a free spin and a search for lower electronic states. A charge counts only if it stays at the defect, and its periodic images are removed by this study's own solution of Komsa and Pasquarello's model for layered dielectrics. The single points are only of the charges that HSE06 holds. So small a cell can't show a shallow level. A layer's band edges are calculated apart, in the same functional on a k-mesh, and lined up by the potential at its inner atoms. They are the bulk material's, and lack a thin layer's confinement, though a monolayer's are those of the lone sheet. A crystal's have r²SCAN's shift from spin–orbit coupling, which nothing else has, and a glass's lie in the tails of its bands. No energy has vibrations or temperature.", "known_errors": "Against 10 measured activation energies of H₂'s reaction with dangling bonds and of the H's loss, with zero-point terms, HSE06 was 0.35 eV off on average (16% of their size). That missed our marks, but beat predicting no change between like cases. The others' mean misses were: HISS 0.36 eV (17%), r²SCAN 0.39 eV (18%). At the Si and Ge of a channel, its barriers counted from H₂ in the gas were on average 0.33 eV too low (21%), and its energies to free an H atom 0.48 eV too high (18%). Some of the measured barriers count from H₂ dissolved in the oxide, which could move that first error by 0.1 eV (6%) either way. Those are all in Si, SiGe, SiC or SiO₂, and no other material's, passivant's or step's energy was checked. r²SCAN's anharmonic X–H stretches were on average 2.6% from 12 measured ones, some of them on free surfaces. That failed our check, as it did no better between like cases than predicting no change. Against 10 measured levels of dangling bonds at Si and SiC under SiO₂, HSE06 was 0.58 eV off on average (28% of the gap). That failed our check, as it did no better between like cases than predicting no change. On Si its +1/0 levels were on average 0.31 eV too low (28%), and its 0/−1 levels 0.13 eV too high (12%). On SiC those of a C adatom over a second-layer C, which may not be the measured centre, were 2.01 eV too high (62%). Against 46 measured levels of main-group defects in bulk crystals, placed in the middle of such stacks' channels, HSE06 gave a value for 43, and was 0.13 eV off on average (7% of the gap). That missed our marks, but beat predicting no change between like cases. Against 24 measured levels of transition metals placed likewise, HSE06 was 0.18 eV off on average (13% of the gap). That passed our check. Against 9 measured levels in insulators, which are less surely assigned, HSE06 gave a value for 7, and was 0.54 eV off on average (8% of the insulator's calculated gap), mostly too low. That missed our marks, but beat predicting no change between like cases. Against 36 measured valence offsets at insulators, HSE06 was 0.73 eV off on average (36% of their size), mostly too low. That missed our marks, but beat predicting no change between like cases. HSE06's isotropic hyperfine couplings were a median of 22% from 9 measured ones. That missed our marks, but beat predicting no change between like cases. This stack's HSE06 barrier for holes from Si into amorphous Al₂O₃, as a mean over its interfaces, is 0.44 eV (14%) under the median of 4 laboratories' measurements, which span 0.8 eV. This stack's HSE06 barrier for electrons from the valence edge of Si into amorphous Al₂O₃, as a mean over its interfaces, is 0.74 eV (22%) under the median of 2 laboratories' measurements. A 4×4 k-mesh moved r²SCAN's formation energies of seven defects by up to 0.03 eV (about 1%) in a stack on Si that is 12 Å wide, and a Si vacancy's by 0.18 eV (about 5%) in one of 11 Å. The search for forms had one round unless the method says two, and it can miss a lower one, above all in a glass. After one round, a harder search put some charge over 0.1 eV lower in r²SCAN in 18 of 70 random defects, by 0.55 eV on average (19% of those formation energies) and up to 1.3. After two, a third round did so in 8 of 50 others, by 0.47 eV on average (23% of those formation energies) and up to 1.0. A state with fewer than two unpaired electrons had our DFT code's light search for lower electronic states, and its standard one lowered none of 180 such states. In 139 defects, VASP's r²SCAN levels on the same structures differed by 0.02 eV on average (0.8% of the first layer's HSE06 gap). In 73 cases drawn at random, a wider search from another seed found a passivated form over 0.1 eV lower in r²SCAN for 21, by up to 3.44 eV (74% of its binding energy). In 69 cases, VASP's r²SCAN binding energy on the same structures differed by 0.03 eV on average (0.5%).", "notes": ["Bare: No vacancy was annealed. An ionic glass can close up around an ionised one, so charge +2 may reach lower forms, which would raise its levels. In two bulk cells of amorphous IGZO, anneals gained 0.5 to 0.9 eV, though much of that may have been the glass's own ageing.", "Bare: Other charges were tried only in r²SCAN, which gave none that HSE06 took up. This cell can't show a shallow level.", "Bare: The defect may have further levels in its own layer's wider gap, since a charge whose orbital lies in the bands of Si can't be kept on it here.", "With the passivant: In HSE06's charge 0, −1 and −2 a neighbouring N has moved into the vacant site and left its own, which makes another defect. So a level between such a charge and another joins two different defects.", "With the passivant: In HSE06 these atoms have left their sites in the clean stack, by up to 2.3 Å: in charge 0, −1 and −2, N256, Al127 and Al199. The energies and levels of such a charge include that rearrangement.", "With the passivant: In HSE06's charge +2 and +1 the defect's rebonding has left Si93 short of a bond, about 4 Å away and 1.9 Å into the Si from interface 1, the upper (001) face of Si under Al₂O₃. In charge +1 an unpaired electron is centred there. A carrier on such an atom counts as staying at the defect, but the place given and the model of the images don't follow it there. ", "With the passivant: The defect may have further levels in its own layer's wider gap, since a charge whose orbital lies in the bands of Si can't be kept on it here.", "With the passivant: At a level outside the gap of Si, one of the two charges would in time give its carrier to those bands. It stays at the defect here, since this thin cell's gap is wider or its own atoms hold it."], "conventions": "Edges, levels and orbitals count from each functional's own valence edge of Si, where that layer comes nearest to the bare defect. A built-in field makes that edge vary with depth, which moves any energy that changes the charge. A binding energy is what it takes to remove the passivant, and a reaction energy is negative where passivation gives energy off. An energy at an edge or at mid-gap has the Fermi level there in Si, and each defect in its lowest held charge. Atoms keep their numbers in the clean stack, added ones follow those, and z runs across the layers. Each near atom is at its periodic image nearest the defect, so a bond may cross the cell's edge. An IAO charge is an atom's charge in our DFT code's intrinsic atomic orbitals.", "band_edges_eV": {"HSE06": {"Si": {"valence": 0.0, "conduction": 1.13}, "amorphous Al₂O₃": {"valence": -2.2, "conduction": 3.24}}, "HISS": {"Si": {"valence": 0.0, "conduction": 1.41}, "amorphous Al₂O₃": {"valence": -2.63, "conduction": 3.87}}, "TASK": {"Si": {"valence": 0.0, "conduction": 1.0}, "amorphous Al₂O₃": {"valence": -1.86, "conduction": 4.25}}, "r²SCAN": {"Si": {"valence": 0.0, "conduction": 0.76}, "amorphous Al₂O₃": {"valence": -1.61, "conduction": 2.77}}, "G₀W₀ from HSE06, in the bulk crystal, on HSE06's scale, with no like correction to the defect's levels": {"known_error": "G₀W₀'s edges aren't shown to be better than the hybrids'. It has no vertex terms or vibrations, its gap of Si is 1.41 eV, or 26% over the 1.12 measured at room temperature, and a start from r²SCAN made seven crystals' gaps 6 to 15% narrower.", "Si": {"valence": -0.55, "conduction": 0.86}}}, "reaction_energy_at_mid-gap_eV": {"exchanging atoms with N₂ molecules and O₂ molecules": {"HSE06": 6.09, "HISS": 6.27, "r²SCAN": 6.08}}, "effect on the gap of Si": {"bare, it is neutral across the gap; with the passivant, it has a deep level in the gap": ["HSE06", "HISS", "TASK", "r²SCAN"]}, "lowest_held_charges_as_the_Fermi_level_rises_through_that_gap": {"bare": {"HSE06": ["0"], "HISS": ["0"], "TASK": ["0"], "r²SCAN": ["0"]}, "passivated": {"HSE06": ["0", "−1"], "HISS": ["0", "−1"], "TASK": ["0", "−1"], "r²SCAN": ["0", "−1"]}}, "charge_transition_levels_eV": {"bare": "No deep level was found.", "passivated": {"+2/+1, which are never the lowest together in HSE06": {"HSE06": 0.08, "HISS": 0.16, "TASK": -0.12, "r²SCAN": -0.08}, "+2/0": {"HSE06": -0.94, "HISS": -0.9, "TASK": -1.31, "r²SCAN": -1.03}, "0/−1": {"HSE06": 0.92, "HISS": 1.11, "TASK": 0.74, "r²SCAN": 0.59}, "−1/−2": {"HSE06": 1.63, "HISS": 2.1, "TASK": 1.59, "r²SCAN": 1.3}}}, "agreement_of_the_functionals": {"all_give_the_reaction_with_the_elements_one_sign": true}, "bare_at_mid-gap_in_HSE06": [{"charge": "0", "net_spin_moment_mu_B": 0, "atoms": [{"atom": "Si101", "bonds_angstrom": {"O112": 1.683, "Si90": 2.368, "Si95": 2.393, "Si102": 2.455}, "bond_angles_degrees": [96.6, 105.9, 106.0, 107.5, 118.9, 120.1], "iao_charge": 0.53, "iao_charge_in_the_clean_stack": 1.0}, {"atom": "Si102", "bonds_angstrom": {"O113": 1.68, "Si93": 2.358, "Si94": 2.439, "Si101": 2.455}, "bond_angles_degrees": [97.3, 102.1, 105.0, 108.4, 117.6, 124.9], "iao_charge": 0.52, "iao_charge_in_the_clean_stack": 1.06}, {"atom": "Al202", "bonds_angstrom": {"O245": 1.764, "O183": 1.778, "O112": 1.841, "O113": 1.914, "O234": 1.974}, "iao_charge": 1.3, "iao_charge_in_the_clean_stack": 1.32}, {"atom": "Al132", "bonds_angstrom": {"O164": 1.833, "O236": 1.852, "O186": 1.874, "O198": 1.887, "O178": 1.938}, "iao_charge": 1.31, "iao_charge_in_the_clean_stack": 1.29}, {"atom": "O201", "bonds_angstrom": {"Al254": 1.757, "Al148": 1.86, "Al250": 2.277}, "bond_angles_degrees": [100.6, 117.9, 141.5], "iao_charge": -0.89, "iao_charge_in_the_clean_stack": -0.88}, {"atom": "Al168", "bonds_angstrom": {"O239": 1.727, "O236": 1.777, "O177": 1.784, "O237": 1.803}, "bond_angles_degrees": [100.7, 101.7, 106.6, 107.6, 108.0, 128.9], "iao_charge": 1.31, "iao_charge_in_the_clean_stack": 1.29}, {"atom": "O196", "bonds_angstrom": {"Al169": 1.778, "Al161": 1.904, "Al220": 1.928}, "bond_angles_degrees": [100.5, 112.3, 138.2], "iao_charge": -0.89, "iao_charge_in_the_clean_stack": -0.87}, {"atom": "Al175", "bonds_angstrom": {"O234": 1.799, "O171": 1.816, "O235": 1.817, "O225": 1.822, "O156": 2.27}, "iao_charge": 1.33, "iao_charge_in_the_clean_stack": 1.31}], "distances_across_the_defect_angstrom": {"Si101–Si102": 2.46, "Si101–Al202": 2.94, "Si102–Al202": 2.95}, "new_bonds_angstrom": {"Si101–Si102": 2.46, "O113–Al202": 1.91, "O166–Al174": 2.22}, "broken_bonds_angstrom": {"Al132–O201": 2.48, "Al168–O196": 2.7, "Al175–O251": 2.65}, "largest_move_of_a_host_atom_angstrom": {"within 5 Å": 0.9, "beyond": 0.38}, "included_correction_for_periodic_images_eV": 0.0}], "passivated_in_HSE06": [{"charge": "+2", "net_spin_moment_mu_B": 0, "atoms": [{"atom": "N256", "bonds_angstrom": {"Si101": 1.673, "Al202": 1.872, "Al199": 1.908}, "bond_angles_degrees": [90.8, 130.8, 134.8], "iao_charge": -1.09}, {"atom": "N257", "bonds_angstrom": {"Si102": 1.679, "Al202": 1.901, "Al169": 1.993}, "bond_angles_degrees": [104.2, 105.5, 110.8], "iao_charge": -1.06}, {"atom": "Si101", "bonds_angstrom": {"N256": 1.673, "O111": 1.882, "Si90": 2.458, "Si95": 2.48}, "bond_angles_degrees": [97.1, 104.0, 104.6, 112.2, 113.7, 125.1], "iao_charge": 0.92, "iao_charge_in_the_clean_stack": 1.0}, {"atom": "Si102", "bonds_angstrom": {"O113": 1.573, "N257": 1.679, "Si94": 2.46}, "bond_angles_degrees": [113.0, 122.2, 124.7], "iao_charge": 1.2, "iao_charge_in_the_clean_stack": 1.06}, {"atom": "Al202", "bonds_angstrom": {"O183": 1.753, "O234": 1.811, "N256": 1.872, "N257": 1.901}, "bond_angles_degrees": [90.4, 97.7, 103.0, 106.2, 127.7, 135.2], "iao_charge": 1.21, "iao_charge_in_the_clean_stack": 1.32}, {"atom": "Si93", "bonds_angstrom": {"Si103": 2.294, "Si88": 2.316, "Si85": 2.324}, "bond_angles_degrees": [104.7, 118.4, 128.9], "iao_charge": 0.15, "iao_charge_in_the_clean_stack": -0.14}, {"atom": "Al130", "bonds_angstrom": {"O146": 1.821, "O204": 1.833, "O242": 1.849, "O141": 1.936, "O177": 2.006}, "iao_charge": 1.3, "iao_charge_in_the_clean_stack": 1.28}, {"atom": "O251", "bonds_angstrom": {"Al143": 1.742, "Al170": 1.817, "Al175": 1.963}, "bond_angles_degrees": [90.8, 108.7, 129.9], "iao_charge": -0.88, "iao_charge_in_the_clean_stack": -0.88}], "distances_across_the_defect_angstrom": {"Si102–Al202": 2.85, "Si101–Al202": 3.22, "Si101–Si102": 4.53}, "new_bonds_angstrom": {"Si101–O111": 1.88, "Si101–N256": 1.67, "Si102–N257": 1.68, "Al158–O239": 2.28, "Al169–N257": 1.99, "Al199–N256": 1.91, "Al202–N256": 1.87, "Al202–N257": 1.9}, "broken_bonds_angstrom": {"Si93–Si102": 4.18, "Al130–O251": 2.36, "Al132–O186": 2.6}, "largest_move_of_a_host_atom_angstrom": {"within 5 Å": 1.4, "beyond": 0.42}, "included_correction_for_periodic_images_eV": 0.04}, {"charge": "+1", "net_spin_moment_mu_B": 1, "atoms": [{"atom": "N256", "bonds_angstrom": {"Si101": 1.682, "Al202": 1.866, "Al199": 1.903}, "bond_angles_degrees": [91.0, 130.8, 134.8], "iao_charge": -1.1}, {"atom": "N257", "bonds_angstrom": {"Si102": 1.693, "Al202": 1.905, "Al169": 1.993}, "bond_angles_degrees": [102.5, 104.8, 111.3], "iao_charge": -1.06}, {"atom": "Si101", "bonds_angstrom": {"N256": 1.682, "O111": 1.883, "Si90": 2.458, "Si95": 2.478}, "bond_angles_degrees": [97.1, 103.4, 104.4, 113.1, 113.9, 125.0], "iao_charge": 0.91, "iao_charge_in_the_clean_stack": 1.0}, {"atom": "Si102", "bonds_angstrom": {"O113": 1.573, "N257": 1.693, "Si94": 2.449}, "bond_angles_degrees": [111.3, 123.1, 125.5], "iao_charge": 1.19, "iao_charge_in_the_clean_stack": 1.06}, {"atom": "Al202", "bonds_angstrom": {"O183": 1.752, "O234": 1.812, "N256": 1.866, "N257": 1.905}, "bond_angles_degrees": [89.3, 98.1, 103.3, 107.0, 126.2, 135.5], "iao_charge": 1.2, "iao_charge_in_the_clean_stack": 1.32}, {"atom": "Si93", "bonds_angstrom": {"Si103": 2.307, "Si88": 2.339, "Si85": 2.342}, "bond_angles_degrees": [99.6, 111.9, 120.8], "iao_charge": -0.08, "iao_charge_in_the_clean_stack": -0.14}, {"atom": "Al130", "bonds_angstrom": {"O146": 1.825, "O204": 1.841, "O242": 1.844, "O141": 1.941, "O177": 2.001}, "iao_charge": 1.29, "iao_charge_in_the_clean_stack": 1.28}, {"atom": "O251", "bonds_angstrom": {"Al143": 1.743, "Al170": 1.84, "Al175": 1.97}, "bond_angles_degrees": [90.2, 107.8, 129.6], "iao_charge": -0.88, "iao_charge_in_the_clean_stack": -0.88}], "distances_across_the_defect_angstrom": {"Si102–Al202": 2.85, "Si101–Al202": 3.23, "Si101–Si102": 4.54}, "new_bonds_angstrom": {"Si101–O111": 1.88, "Si101–N256": 1.68, "Si102–N257": 1.69, "Al168–O186": 2.03, "Al169–N257": 1.99, "Al199–N256": 1.9, "Al202–N256": 1.87, "Al202–N257": 1.9}, "broken_bonds_angstrom": {"Si93–Si102": 3.88, "Al130–O251": 2.33, "Al132–O186": 2.55}, "largest_move_of_a_host_atom_angstrom": {"within 5 Å": 1.44, "beyond": 0.38}, "hirshfeld_spins": {"Si93": 0.5}, "hyperfine_couplings_MHz": [{"atom": "Si93", "isotope": "Si-29", "isotropic": -246.2, "principal_values": [-374.1, -182.8, -181.5]}, {"atom": "Si102", "isotope": "Si-29", "isotropic": -45.8, "principal_values": [-50.5, -43.8, -43.0]}, {"atom": "Si74", "isotope": "Si-29", "isotropic": -31.0, "principal_values": [-41.6, -26.1, -25.2]}, {"atom": "Si79", "isotope": "Si-29", "isotropic": -27.6, "principal_values": [-38.9, -22.3, -21.5]}], "localised_orbitals": [{"eV": 0.99, "spin": "down", "filling": 0.0, "share_on_the_near_atoms": 0.6, "largest_shares": {"Si93": 0.36}}], "included_correction_for_periodic_images_eV": 0.04}, {"charge": "0", "net_spin_moment_mu_B": 0, "atoms": [{"atom": "N256", "bonds_angstrom": {"Si101": 1.672, "Si102": 1.751, "Al202": 1.914}, "bond_angles_degrees": [105.8, 124.2, 128.0], "iao_charge": -1.08}, {"atom": "N257", "bonds_angstrom": {"Al202": 1.863, "Al169": 1.868, "Al127": 1.908, "Al249": 1.962}, "bond_angles_degrees": [84.4, 90.1, 91.5, 93.0, 170.3, 172.8], "iao_charge": -1.2}, {"atom": "Si101", "bonds_angstrom": {"N256": 1.672, "Si95": 2.298, "Si90": 2.324}, "bond_angles_degrees": [117.4, 118.7, 119.0], "iao_charge": 0.81, "iao_charge_in_the_clean_stack": 1.0}, {"atom": "Si102", "bonds_angstrom": {"O113": 1.644, "N256": 1.751, "Si93": 2.37, "Si94": 2.42}, "bond_angles_degrees": [102.6, 103.1, 108.0, 110.6, 114.1, 118.4], "iao_charge": 0.99, "iao_charge_in_the_clean_stack": 1.06}, {"atom": "Al202", "bonds_angstrom": {"O234": 1.775, "O183": 1.781, "N257": 1.863, "N256": 1.914}, "bond_angles_degrees": [90.1, 109.6, 110.8, 111.8, 116.1, 116.9], "iao_charge": 1.25, "iao_charge_in_the_clean_stack": 1.32}, {"atom": "O109", "bonds_angstrom": {"Si98": 1.626, "Al199": 1.743}, "bond_angles_degrees": [146.9], "iao_charge": -0.91, "iao_charge_in_the_clean_stack": -0.86}, {"atom": "Al127", "bonds_angstrom": {"O164": 1.793, "O216": 1.869, "O205": 1.88, "O139": 1.887, "N257": 1.908}, "iao_charge": 1.26, "iao_charge_in_the_clean_stack": 1.32}, {"atom": "Al153", "bonds_angstrom": {"O205": 1.775, "O230": 1.856, "O238": 1.856, "O239": 1.866, "O186": 1.966}, "iao_charge": 1.34, "iao_charge_in_the_clean_stack": 1.35}], "distances_across_the_defect_angstrom": {"Si102–Al202": 2.92, "Si101–Si102": 3.02, "Si101–Al202": 3.22}, "new_bonds_angstrom": {"Si101–N256": 1.67, "Si102–N256": 1.75, "O109–Al199": 1.74, "O113–Al169": 1.78, "Al127–O139": 1.89, "Al127–O164": 1.79, "Al127–N257": 1.91, "O138–Al244": 1.9, "Al153–O186": 1.97, "Al153–O230": 1.86, "O166–Al174": 1.84, "Al167–O178": 1.97, "Al169–N257": 1.87, "Al199–O216": 1.77, "Al202–N256": 1.91, "Al202–N257": 1.86}, "broken_bonds_angstrom": {"O109–Al127": 3.88, "O109–Al153": 3.34, "O110–Al153": 3.43, "O113–Al161": 2.53, "Al127–O230": 2.96, "Al132–O178": 2.62, "Al154–O246": 2.48, "O156–Al175": 2.91, "O164–Al169": 3.28, "O166–Al199": 3.64, "O171–Al187": 2.94, "Al175–O251": 3.25, "O188–Al218": 2.59}, "largest_move_of_a_host_atom_angstrom": {"within 5 Å": 2.06, "beyond": 0.65}, "localised_orbitals": [{"eV": -1.69, "spin": "both", "filling": 1.0, "share_on_the_near_atoms": 0.6, "largest_shares": {"N257": 0.41}}, {"eV": 1.22, "spin": "both", "filling": 0.0, "share_on_the_near_atoms": 0.52, "largest_shares": {"Si101": 0.34, "Si86": 0.05}}], "included_correction_for_periodic_images_eV": -0.01, "near_atoms_angstrom": {"N256": [-0.77, 0.24, -0.76], "Al202": [-0.42, -0.06, 1.1], "Si102": [0.38, 1.46, -1.27], "N257": [1.38, -0.45, 1.41], "O113": [0.9, 2.1, 0.15], "O234": [-0.86, -1.73, 1.52], "Si101": [-1.65, -0.72, -1.81], "O183": [-1.12, 1.24, 2.09], "Al169": [1.87, 1.35, 1.44], "Al249": [0.93, -2.35, 1.61], "Si94": [2.01, 0.4, -2.72], "O115": [1.06, -3.34, 0.13], "H108": [3.46, -1.22, -0.46], "Si95": [-0.59, -2.54, -2.73], "Al127": [3.16, -0.76, 2.03], "O196": [1.25, 2.27, 2.82], "O205": [3.58, 0.98, 1.46], "Si93": [-0.66, 3.03, -2.72], "O139": [2.53, -2.44, 2.62], "Si90": [-3.44, 0.23, -2.95], "O109": [-4.62, 0.18, -0.09], "O164": [3.36, -0.4, 3.78], "O216": [4.54, -1.84, 1.41], "Al199": [-4.87, -0.87, 1.28], "Si98": [-5.2, 0.75, -1.5], "O230": [-5.03, 0.35, 2.49], "Al153": [4.81, 1.87, 2.39], "O239": [3.74, 3.36, 2.74], "O238": [-5.05, 3.25, 1.68], "O186": [5.01, 1.75, 4.34]}}, {"charge": "−1", "net_spin_moment_mu_B": 1, "atoms": [{"atom": "N256", "bonds_angstrom": {"Si102": 1.718, "Si101": 1.723, "Al202": 1.866}, "bond_angles_degrees": [107.2, 118.9, 132.4], "iao_charge": -1.09}, {"atom": "N257", "bonds_angstrom": {"Al169": 1.86, "Al202": 1.875, "Al127": 1.899, "Al249": 1.959}, "bond_angles_degrees": [84.9, 89.7, 91.8, 92.9, 170.8, 174.0], "iao_charge": -1.2}, {"atom": "Si101", "bonds_angstrom": {"N256": 1.723, "Si95": 2.325, "Si90": 2.331}, "bond_angles_degrees": [111.4, 111.7, 114.2], "iao_charge": 0.46, "iao_charge_in_the_clean_stack": 1.0}, {"atom": "Si102", "bonds_angstrom": {"O113": 1.667, "N256": 1.718, "Si93": 2.376, "Si94": 2.434}, "bond_angles_degrees": [101.4, 102.4, 109.5, 112.5, 113.3, 118.0], "iao_charge": 0.99, "iao_charge_in_the_clean_stack": 1.06}, {"atom": "Al202", "bonds_angstrom": {"O234": 1.779, "O183": 1.786, "N256": 1.866, "N257": 1.875}, "bond_angles_degrees": [89.2, 111.2, 111.8, 112.6, 115.0, 115.4], "iao_charge": 1.24, "iao_charge_in_the_clean_stack": 1.32}, {"atom": "O109", "bonds_angstrom": {"Si98": 1.629, "Al199": 1.736}, "bond_angles_degrees": [149.1], "iao_charge": -0.9, "iao_charge_in_the_clean_stack": -0.86}, {"atom": "Al127", "bonds_angstrom": {"O164": 1.798, "O216": 1.867, "O205": 1.881, "O139": 1.895, "N257": 1.899}, "iao_charge": 1.26, "iao_charge_in_the_clean_stack": 1.32}, {"atom": "Al153", "bonds_angstrom": {"O205": 1.768, "O230": 1.852, "O238": 1.852, "O239": 1.87, "O186": 1.996}, "iao_charge": 1.34, "iao_charge_in_the_clean_stack": 1.35}], "distances_across_the_defect_angstrom": {"Si102–Al202": 2.89, "Si101–Al202": 3.09, "Si101–Si102": 3.15}, "new_bonds_angstrom": {"Si101–N256": 1.72, "Si102–N256": 1.72, "O109–Al199": 1.74, "O113–Al169": 1.78, "Al127–O139": 1.9, "Al127–O164": 1.8, "Al127–N257": 1.9, "O138–Al244": 1.89, "Al153–O186": 2.0, "Al153–O230": 1.85, "O166–Al174": 1.84, "Al167–O178": 1.97, "Al169–N257": 1.86, "Al199–O216": 1.78, "Al202–N256": 1.87, "Al202–N257": 1.87}, "broken_bonds_angstrom": {"O109–Al127": 3.82, "O109–Al153": 3.24, "O110–Al153": 3.42, "O113–Al161": 2.45, "Al127–O230": 2.97, "Al132–O178": 2.62, "Al154–O246": 2.47, "O156–Al175": 2.91, "O164–Al169": 3.29, "O166–Al199": 3.67, "O171–Al187": 2.88, "Al175–O251": 3.24, "O188–Al218": 2.49}, "largest_move_of_a_host_atom_angstrom": {"within 5 Å": 2.05, "beyond": 0.67}, "hirshfeld_spins": {"Si101": 0.54}, "hyperfine_couplings_MHz": [{"atom": "Si101", "isotope": "Si-29", "isotropic": -402.7, "principal_values": [-537.4, -337.2, -333.6]}, {"atom": "Si86", "isotope": "Si-29", "isotropic": -46.7, "principal_values": [-52.9, -44.8, -42.4]}, {"atom": "Si102", "isotope": "Si-29", "isotropic": -43.0, "principal_values": [-49.6, -39.7, -39.6]}, {"atom": "Si85", "isotope": "Si-29", "isotropic": -31.2, "principal_values": [-35.8, -29.7, -28.0]}], "localised_orbitals": [{"eV": 0.63, "spin": "up", "filling": 1.0, "share_on_the_near_atoms": 0.67, "largest_shares": {"Si101": 0.44, "Si95": 0.07}}], "included_correction_for_periodic_images_eV": -0.03}, {"charge": "−2", "net_spin_moment_mu_B": 0, "atoms": [{"atom": "N256", "bonds_angstrom": {"Si102": 1.707, "Si101": 1.765, "Al202": 1.871}, "bond_angles_degrees": [106.1, 112.0, 141.8], "iao_charge": -1.08}, {"atom": "N257", "bonds_angstrom": {"Al169": 1.852, "Al202": 1.882, "Al127": 1.944}, "bond_angles_degrees": [84.5, 88.3, 92.0, 93.7, 169.6, 171.3], "iao_charge": -1.19}, {"atom": "Si101", "bonds_angstrom": {"N256": 1.765, "Si90": 2.387, "Si95": 2.456}, "bond_angles_degrees": [96.1, 98.1, 110.8], "iao_charge": 0.27, "iao_charge_in_the_clean_stack": 1.0}, {"atom": "Si102", "bonds_angstrom": {"O113": 1.684, "N256": 1.707, "Si93": 2.393, "Si94": 2.44}, "bond_angles_degrees": [99.6, 103.6, 111.0, 112.6, 114.8, 115.7], "iao_charge": 0.98, "iao_charge_in_the_clean_stack": 1.06}, {"atom": "Al202", "bonds_angstrom": {"O183": 1.755, "O234": 1.794, "N256": 1.871, "N257": 1.882}, "bond_angles_degrees": [89.4, 107.1, 112.4, 113.1, 115.3, 119.0], "iao_charge": 1.22, "iao_charge_in_the_clean_stack": 1.32}, {"atom": "O109", "bonds_angstrom": {"Si98": 1.669, "Al153": 1.838, "Al199": 2.006}, "bond_angles_degrees": [93.2, 127.6, 132.9], "iao_charge": -0.86, "iao_charge_in_the_clean_stack": -0.86}, {"atom": "Al127", "bonds_angstrom": {"O164": 1.788, "O216": 1.884, "O205": 1.898, "O139": 1.907, "N257": 1.944}, "iao_charge": 1.26, "iao_charge_in_the_clean_stack": 1.32}, {"atom": "O110", "bonds_angstrom": {"Si99": 1.608, "Al197": 1.786}, "bond_angles_degrees": [126.9], "iao_charge": -0.91, "iao_charge_in_the_clean_stack": -0.88}], "distances_across_the_defect_angstrom": {"Si102–Al202": 2.86, "Si101–Al202": 3.02, "Si101–Si102": 3.28}, "new_bonds_angstrom": {"Si101–N256": 1.77, "Si102–N256": 1.71, "O109–Al199": 2.01, "O113–Al169": 1.8, "Al127–O139": 1.91, "Al127–O164": 1.79, "Al127–N257": 1.94, "O138–Al244": 1.93, "Al153–O230": 1.8, "O166–Al174": 1.87, "Al167–O178": 1.93, "Al169–N257": 1.85, "Al199–O216": 1.84, "Al202–N256": 1.87, "Al202–N257": 1.88, "Al212–O239": 2.07}, "broken_bonds_angstrom": {"O109–Al127": 3.55, "O110–Al153": 3.13, "Al127–O230": 3.01, "Al132–O178": 2.56, "O156–Al175": 2.97, "O164–Al169": 3.26, "O166–Al199": 3.76, "O171–Al180": 2.54, "Al175–O251": 3.13}, "largest_move_of_a_host_atom_angstrom": {"within 5 Å": 1.84, "beyond": 0.79}, "localised_orbitals": [{"eV": -1.22, "spin": "both", "filling": 1.0, "share_on_the_near_atoms": 0.36, "largest_shares": {"N257": 0.23}}, {"eV": 0.27, "spin": "both", "filling": 1.0, "share_on_the_near_atoms": 0.56, "largest_shares": {"Si101": 0.3, "Al199": 0.08, "Si90": 0.07, "N256": 0.07}}], "included_correction_for_periodic_images_eV": 0.08}], "higher_forms_with_the_passivant": {"charge +2": {"r²SCAN": [{"eV_higher": 0.48, "net_spin_moment_mu_B": 0, "new_bonds_angstrom": {"Si101–N256": 1.63, "Si102–N257": 1.67, "Al157–O234": 1.94, "Al158–O239": 1.81, "O166–Al174": 2.17, "Al168–O186": 1.93, "Al169–N257": 1.92, "Al199–O234": 2.21, "Al199–N256": 2.05, "Al202–N256": 1.88, "Al202–N257": 1.84, "O213–Al249": 1.8}, "broken_bonds_angstrom": {"Si93–Si102": 3.84, "Al132–O186": 2.55, "O156–Al158": 3.14, "Al168–O196": 2.79, "O213–Al214": 2.97, "O234–Al249": 3.53}}, {"eV_higher": 0.66, "net_spin_moment_mu_B": 0, "new_bonds_angstrom": {"Si101–O111": 1.89, "Si101–N256": 1.68, "Si102–O205": 1.75, "Si102–N257": 1.73, "Al157–O234": 2.22, "Al168–O186": 2.01, "Al169–O173": 2.0, "Al169–N257": 1.97, "Al199–N256": 1.91, "Al202–N256": 1.85, "Al202–N257": 1.89, "Al249–N257": 2.11}, "broken_bonds_angstrom": {"Si93–Si102": 4.61, "Al132–O186": 2.56, "Al169–O205": 2.68}}, {"eV_higher": 1.0, "net_spin_moment_mu_B": 0, "new_bonds_angstrom": {"Si101–O111": 2.04, "Si101–N256": 1.67, "Si102–N257": 1.68, "O139–Al169": 1.88, "Al169–N257": 1.97, "Al199–N256": 1.91, "Al202–N256": 1.9, "Al202–N257": 1.91}, "broken_bonds_angstrom": {"Si93–Si102": 4.2, "O109–Al153": 3.05, "Al130–O251": 2.42, "Al132–O186": 2.67, "Al169–O196": 2.97}}]}, "charge +1": {"r²SCAN": [{"eV_higher": 0.29, "net_spin_moment_mu_B": 1, "new_bonds_angstrom": {"Si101–N256": 1.68, "Si102–N257": 1.77, "Al168–O186": 2.08, "Al199–N256": 1.89, "Al202–N256": 1.86, "Al202–N257": 1.91, "Al249–N257": 2.15}, "broken_bonds_angstrom": {"Si93–Si102": 3.97, "Al132–O186": 2.45}}, {"eV_higher": 0.46, "net_spin_moment_mu_B": 1, "new_bonds_angstrom": {"Si101–N256": 1.63, "Si102–N257": 1.67, "O105–Al197": 2.03, "Al157–O234": 1.92, "Al158–O239": 1.77, "Al161–O233": 2.06, "O166–Al174": 2.04, "Al168–O186": 1.95, "Al169–N257": 1.92, "Al199–O234": 2.22, "Al199–N256": 2.04, "Al202–N256": 1.87, "Al202–N257": 1.83, "O213–Al249": 1.82}, "broken_bonds_angstrom": {"Si93–Si102": 3.65, "Al132–O186": 2.42, "O156–Al158": 3.12, "Al168–O196": 2.81, "Al197–O239": 2.42, "O213–Al214": 2.97, "O234–Al249": 3.58}}]}, "charge 0": {"HSE06": [{"eV_higher": 2.37, "net_spin_moment_mu_B": 0, "new_bonds_angstrom": {"Si101–Si102": 2.61, "Si101–N256": 1.69, "Si102–N257": 1.79, "Al157–O234": 2.28, "Al199–N256": 1.86, "Al202–N256": 1.84, "Al202–N257": 1.91, "Al249–N257": 2.07}, "broken_bonds_angstrom": {"Si93–Si102": 4.04}}], "r²SCAN": [{"eV_higher": 1.29, "net_spin_moment_mu_B": 0, "new_bonds_angstrom": {"Si101–N256": 1.66, "Si102–N257": 1.72, "O113–Al169": 1.8, "Al127–O164": 1.73, "Al158–O239": 1.91, "Al161–O233": 1.94, "O166–Al174": 1.8, "Al168–O186": 1.91, "Al169–N257": 1.95, "Al199–O216": 1.9, "Al199–N256": 1.92, "Al202–N256": 1.93, "Al202–N257": 1.83}, "broken_bonds_angstrom": {"O109–Al127": 3.33, "O113–Al161": 3.53, "Al153–O239": 2.62, "O156–Al175": 2.86, "O164–Al169": 3.58, "O166–Al199": 3.39, "Al168–O196": 2.79, "Al174–O186": 2.77, "Al175–O251": 3.06}}, {"eV_higher": 2.13, "net_spin_moment_mu_B": 0, "new_bonds_angstrom": {"Si101–Si102": 2.64, "Si101–N256": 1.7, "Si102–N257": 1.79, "Al157–O234": 2.28, "Al199–N256": 1.86, "Al202–N256": 1.84, "Al202–N257": 1.91, "Al249–N257": 2.08}, "broken_bonds_angstrom": {"Si93–Si102": 3.95}}, {"eV_higher": 2.36, "net_spin_moment_mu_B": 0, "new_bonds_angstrom": {"Si101–O111": 1.89, "Si101–N256": 1.69, "Si102–N257": 1.71, "Al168–O186": 2.04, "Al169–N257": 2.0, "Al199–N256": 1.9, "Al202–N256": 1.86, "Al202–N257": 1.91, "Al249–N257": 2.23}, "broken_bonds_angstrom": {"Si93–Si102": 3.58, "Al130–O251": 2.34, "Al132–O186": 2.49}}, {"eV_higher": 2.77, "net_spin_moment_mu_B": 0, "new_bonds_angstrom": {"Si101–O111": 1.87, "Si101–N256": 1.66, "Al137–O216": 2.14, "Al157–O234": 1.94, "Al169–N257": 1.84, "Al199–O234": 2.03, "Al199–N256": 1.97, "Al202–N256": 1.91, "Al202–N257": 1.78, "Al249–N257": 1.81}, "broken_bonds_angstrom": {"Al130–O251": 2.34, "O234–Al249": 2.81}}, {"eV_higher": 2.9, "net_spin_moment_mu_B": 0, "new_bonds_angstrom": {"Si101–O111": 1.91, "Si101–N256": 1.66, "Al157–O234": 2.09, "Al169–N257": 1.83, "Al199–N256": 1.9, "Al202–N256": 1.91, "Al202–N257": 1.79, "Al249–N257": 1.85}}]}, "charge −1": {"HSE06": [{"eV_higher": 1.9, "net_spin_moment_mu_B": 1, "new_bonds_angstrom": {"Si101–Si102": 2.62, "Si101–N256": 1.7, "Si102–N257": 1.81, "Al157–O234": 2.25, "Al169–N257": 1.95, "Al199–N256": 1.85, "Al202–N256": 1.83, "Al202–N257": 1.9, "Al249–N257": 2.03}, "broken_bonds_angstrom": {"Si93–Si102": 3.69}}], "r²SCAN": [{"eV_higher": 1.42, "net_spin_moment_mu_B": 1, "new_bonds_angstrom": {"Si101–N256": 1.71, "Si102–N257": 1.73, "O113–Al169": 1.8, "Al127–O164": 1.73, "Al158–O239": 1.9, "Al161–O233": 1.94, "O166–Al174": 1.8, "Al168–O186": 1.91, "Al169–N257": 1.93, "Al199–O216": 1.92, "Al199–N256": 1.88, "Al202–N256": 1.89, "Al202–N257": 1.84}, "broken_bonds_angstrom": {"O109–Al127": 3.36, "O113–Al161": 3.54, "Al153–O239": 2.65, "O156–Al175": 2.88, "O164–Al169": 3.57, "O166–Al199": 3.42, "Al168–O196": 2.77, "Al174–O186": 2.8, "Al175–O251": 3.08}}, {"eV_higher": 1.77, "net_spin_moment_mu_B": 1, "new_bonds_angstrom": {"Si101–N256": 1.7, "Si102–N257": 1.81, "Al157–O234": 2.24, "Al199–N256": 1.86, "Al202–N256": 1.84, "Al202–N257": 1.9, "Al249–N257": 2.04}, "broken_bonds_angstrom": {"Si93–Si102": 3.68}}, {"eV_higher": 2.21, "net_spin_moment_mu_B": 1, "new_bonds_angstrom": {"Si101–Si102": 2.57, "Si101–N256": 1.7, "Si102–N257": 1.73, "O105–Al197": 2.0, "O149–Al212": 2.25, "Al157–O234": 1.84, "Al158–O239": 1.77, "O166–Al174": 1.92, "Al168–O186": 1.95, "Al169–N257": 1.88, "Al199–N256": 1.9, "Al202–N256": 1.87, "Al202–N257": 1.82, "O213–Al249": 1.83}, "broken_bonds_angstrom": {"Si93–Si102": 3.5, "O156–Al158": 3.11, "Al157–O166": 2.41, "Al168–O196": 2.76, "Al197–O239": 2.51, "O213–Al214": 2.96, "O234–Al249": 3.6}}, {"eV_higher": 2.61, "net_spin_moment_mu_B": 1, "new_bonds_angstrom": {"Si101–O111": 1.88, "Si101–N256": 1.66, "Al137–O216": 2.11, "Al157–O234": 1.93, "O166–Al174": 1.97, "Al169–N257": 1.84, "Al202–N256": 1.91, "Al202–N257": 1.78, "Al249–N257": 1.81}, "broken_bonds_angstrom": {"O234–Al249": 2.82}}]}, "charge −2": {"HSE06": [{"eV_higher": 0.17, "net_spin_moment_mu_B": 0, "new_bonds_angstrom": {"Si101–N256": 1.78, "Si102–N256": 1.7, "O109–Al199": 1.74, "O113–Al169": 1.79, "Al127–O139": 1.91, "Al127–O164": 1.8, "Al127–N257": 1.9, "O138–Al244": 1.89, "Al153–O186": 2.06, "Al153–O230": 1.84, "Al161–O233": 1.97, "O166–Al174": 1.84, "Al169–N257": 1.85, "Al199–O216": 1.8, "Al202–N256": 1.84, "Al202–N257": 1.89}, "broken_bonds_angstrom": {"O109–Al127": 3.68, "O109–Al153": 3.02, "O110–Al153": 3.39, "Al127–O230": 2.97, "Al132–O178": 2.62, "O156–Al175": 2.92, "O164–Al169": 3.29, "O166–Al199": 3.71, "O171–Al187": 2.73, "Al175–O251": 3.22}}, {"eV_higher": 0.33, "net_spin_moment_mu_B": 0, "new_bonds_angstrom": {"Si101–Si102": 2.57, "Si101–N256": 1.7, "O113–Al169": 1.88, "Al127–O139": 2.22, "Al127–O164": 1.76, "Al157–O234": 1.84, "O166–Al174": 1.89, "Al167–O178": 1.92, "Al169–N257": 1.81, "Al175–O231": 1.95, "Al199–O216": 1.91, "Al199–N256": 1.89, "Al202–N256": 1.9, "Al202–N257": 1.84, "Al249–N257": 1.81}, "broken_bonds_angstrom": {"O109–Al127": 3.17, "Al132–O178": 2.55, "O156–Al175": 3.23, "O164–Al169": 3.23, "O166–Al199": 3.88, "O171–Al180": 2.6, "Al175–O251": 2.69, "Al187–O231": 2.89, "O234–Al249": 2.92}}], "r²SCAN": [{"eV_higher": 0.29, "net_spin_moment_mu_B": 0, "new_bonds_angstrom": {"Si101–Si102": 2.58, "Si101–N256": 1.7, "O113–Al169": 1.89, "Al127–O139": 2.19, "Al127–O164": 1.77, "Al157–O234": 1.84, "O166–Al174": 1.9, "Al167–O178": 1.92, "Al169–N257": 1.81, "Al175–O231": 1.95, "Al199–O216": 1.9, "Al199–N256": 1.89, "Al202–N256": 1.9, "Al202–N257": 1.84, "O227–Al253": 2.09, "Al249–N257": 1.81}, "broken_bonds_angstrom": {"O109–Al127": 3.16, "Al132–O178": 2.56, "Al154–O246": 2.44, "O156–Al175": 3.23, "O164–Al169": 3.22, "O166–Al199": 3.88, "Al168–O196": 2.49, "O171–Al180": 2.59, "Al175–O251": 2.69, "Al187–O231": 2.9, "O234–Al249": 2.91}}, {"eV_higher": 0.58, "net_spin_moment_mu_B": 0, "new_bonds_angstrom": {"Si101–Si102": 2.6, "Si101–N256": 1.69, "O113–Al169": 1.87, "Al127–O164": 1.77, "O138–Al244": 1.93, "Al157–O234": 1.87, "O166–Al174": 1.9, "Al167–O178": 1.99, "Al169–N257": 1.78, "Al199–N256": 1.87, "Al202–N256": 1.88, "Al202–N257": 1.8, "O216–Al249": 1.92, "Al249–N257": 1.78}, "broken_bonds_angstrom": {"O109–Al127": 3.3, "Al132–O178": 2.55, "O156–Al249": 3.28, "O164–Al169": 3.17, "O234–Al249": 3.26}}, {"eV_higher": 0.7, "net_spin_moment_mu_B": 0, "new_bonds_angstrom": {"Si101–Si102": 2.56, "Si101–N256": 1.72, "Si102–N257": 1.91, "O113–Al169": 1.85, "Al127–O164": 1.75, "O138–Al244": 1.93, "Al161–O233": 1.97, "O166–Al174": 1.89, "Al167–O178": 1.93, "Al169–N257": 1.89, "Al199–O216": 1.92, "Al199–N256": 1.87, "Al202–N256": 1.86, "Al202–N257": 1.94, "O227–Al253": 2.14, "Al249–N257": 2.01}, "broken_bonds_angstrom": {"Si93–Si102": 3.02, "O109–Al127": 3.17, "Al132–O178": 2.54, "O156–Al175": 2.65, "O164–Al169": 3.17, "O166–Al199": 3.37, "Al175–O251": 2.66}}, {"eV_higher": 0.93, "net_spin_moment_mu_B": 0, "new_bonds_angstrom": {"Si101–Si102": 2.62, "Si101–N256": 1.69, "O113–Al169": 1.9, "Al127–O164": 1.79, "Al157–O234": 2.05, "Al161–O233": 2.01, "O166–Al174": 2.08, "Al169–N257": 1.78, "Al199–N256": 1.85, "Al202–N256": 1.85, "Al202–N257": 1.8, "Al249–N257": 1.83}, "broken_bonds_angstrom": {"O109–Al127": 3.23, "O164–Al169": 3.16}}, {"eV_higher": 1.03, "net_spin_moment_mu_B": 0, "new_bonds_angstrom": {"Si101–Si102": 2.56, "Si101–N256": 1.68, "Al157–O234": 1.94, "Al169–N257": 1.81, "Al199–O234": 2.12, "Al199–N256": 1.92, "Al202–N256": 1.87, "Al202–N257": 1.77, "Al249–N257": 1.8}, "broken_bonds_angstrom": {"Al132–O201": 2.4, "O234–Al249": 2.7}}, {"eV_higher": 1.08, "net_spin_moment_mu_B": 0, "new_bonds_angstrom": {"Si101–Si102": 2.56, "Si101–N256": 1.69, "Al157–O234": 2.04, "O166–Al174": 2.21, "Al169–N257": 1.8, "Al199–N256": 1.87, "Al202–N256": 1.87, "Al202–N257": 1.78, "Al249–N257": 1.83}}, {"eV_higher": 1.21, "net_spin_moment_mu_B": 0, "new_bonds_angstrom": {"Si101–N256": 1.71, "Si102–N257": 1.84, "Al157–O234": 2.2, "Al169–N257": 1.94, "Al199–N256": 1.85, "Al202–N256": 1.83, "Al202–N257": 1.89, "Al249–N257": 2.0}, "broken_bonds_angstrom": {"Si93–Si102": 3.4}}, {"eV_higher": 1.36, "net_spin_moment_mu_B": 0, "new_bonds_angstrom": {"Si101–N256": 1.73, "Si102–N257": 1.73, "O113–Al169": 1.8, "Al127–O164": 1.74, "Al158–O239": 1.9, "Al161–O233": 1.95, "O166–Al174": 1.79, "Al168–O186": 1.9, "Al169–N257": 1.92, "Al199–O216": 1.92, "Al199–N256": 1.87, "Al202–N256": 1.88, "Al202–N257": 1.84}, "broken_bonds_angstrom": {"O109–Al127": 3.37, "O113–Al161": 3.54, "Al153–O239": 2.67, "O156–Al175": 2.89, "O164–Al169": 3.57, "O166–Al199": 3.44, "Al168–O196": 2.76, "Al174–O186": 2.81, "Al175–O251": 3.1}}, {"eV_higher": 1.73, "net_spin_moment_mu_B": 0, "new_bonds_angstrom": {"Si101–N256": 1.66, "O113–Al169": 1.85, "Al127–O139": 2.13, "Al127–O164": 1.77, "O138–Al244": 1.99, "Al157–O234": 1.85, "O166–Al174": 1.89, "O166–Al241": 2.03, "Al167–O178": 1.92, "Al169–N257": 1.81, "Al175–O231": 1.95, "Al199–O216": 1.86, "Al199–N256": 1.93, "Al202–N256": 1.95, "Al202–N257": 1.82, "O227–Al253": 2.09, "Al249–N257": 1.8}, "broken_bonds_angstrom": {"O109–Al127": 3.17, "Al132–O178": 2.56, "Al154–O246": 2.43, "O156–Al175": 3.24, "O164–Al169": 3.19, "O166–Al199": 3.87, "O171–Al180": 2.56, "Al175–O251": 2.68, "Al187–O231": 2.9, "O234–Al249": 2.92}}, {"eV_higher": 2.27, "net_spin_moment_mu_B": 0, "new_bonds_angstrom": {"Si101–O111": 1.91, "Si101–N256": 1.66, "Al137–O216": 2.09, "Al157–O234": 1.92, "Al169–N257": 1.83, "Al199–O234": 2.01, "Al199–N256": 1.93, "Al202–N256": 1.92, "Al202–N257": 1.79, "Al249–N257": 1.8}, "broken_bonds_angstrom": {"O234–Al249": 2.84}}, {"eV_higher": 2.39, "net_spin_moment_mu_B": 0, "new_bonds_angstrom": {"Si101–N256": 1.82, "Si102–N257": 1.81, "Al137–N256": 1.94, "Al157–O234": 2.12, "Al169–N257": 1.94, "Al202–N256": 1.92, "Al202–N257": 1.88, "Al249–N257": 2.03}, "broken_bonds_angstrom": {"Si93–Si102": 3.44, "Al137–O248": 3.38}}, {"eV_higher": 2.58, "net_spin_moment_mu_B": 0, "new_bonds_angstrom": {"Si101–O111": 1.91, "Si101–N256": 1.68, "Si102–N257": 1.85, "O106–Al170": 2.13, "Al157–O234": 2.21, "Al169–N257": 1.91, "Al199–N256": 1.86, "Al202–N256": 1.88, "Al202–N257": 1.94}, "broken_bonds_angstrom": {"Si93–Si102": 3.27}}]}}, "charges_tried_and_not_held_with_the_passivant": {"r²SCAN": {"+4": "a hole lay in the stack's own filled states, wholly or in part", "+3": "a hole lay in the stack's own filled states, wholly or in part"}}, "run_times": ["r²SCAN relaxation in our DFT code, 13 runs (254 to 255 atoms): 63 to 244 s each on 16 vCPUs (AMD EPYC, AMD EPYC 9755, Intel Xeon).", "search of the defect's forms with the learned potential PET-MAD, 4 runs (254 atoms): 295 to 525 s each on 16 vCPUs (AMD EPYC, Intel Xeon).", "r²SCAN single point with a search for lower states in our DFT code, 2 runs (254 to 255 atoms): 123 to 296 s each on 16 vCPUs (AMD EPYC).", "r²SCAN rough single points on the proposed forms in our DFT code, 13 runs (254 atoms): 30 to 277 s each on 16 vCPUs (AMD EPYC, AMD EPYC 9755, Intel Xeon 6975P-C).", "relaxations with a learned potential, and not DFT, 20 runs (254 atoms): 7 to 22 s each on one shared H100.", "HSE06 relaxation in our DFT code, 2 runs (254 to 255 atoms): 289 to 340 s each on 16 vCPUs (AMD EPYC).", "HSE06 single point with a search for lower states in our DFT code (255 atoms): 433 s on 32 vCPUs (AMD EPYC).", "HSE06 single point with a search for lower states in our DFT code, 9 runs (254 atoms): 32 to 41 s each on one H100.", "r²SCAN relaxation in our DFT code, 58 runs (254 to 255 atoms): 11 to 29 s each on one H100.", "r²SCAN single point with a search for lower states in our DFT code, 13 runs (254 atoms): 11 to 22 s each on one H100.", "HSE06 relaxation in our DFT code, 9 runs (254 atoms): 16 to 35 s each on one H100.", "HISS single point with a search for lower states in our DFT code, 2 runs (254 to 255 atoms): 512 to 1,202 s each on 32 vCPUs (AMD EPYC, AMD EPYC 9755).", "TASK single point with a search for lower states in our DFT code, 2 runs (254 to 255 atoms): 87 to 275 s each on 16 vCPUs (AMD EPYC, AMD EPYC 9755).", "HISS single point with a search for lower states in our DFT code, 5 runs (254 atoms): 47 to 60 s each on one H100.", "TASK single point with a search for lower states in our DFT code, 5 runs (254 atoms): 11 to 15 s each on one H100."]}